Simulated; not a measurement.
{"formula": "TiO(SO4)", "space_group": "Pnma", "property": "dielectric response", "method": {"name": "r²SCAN perturbation theory, at 0 K", "program": "dft", "known_error": "In our tests against measurements, in r²SCAN, electronic permittivities under 5, in transition metals' compounds, were typically 10% off (4 crystals)."}, "notes": ["The indices and the reflectance, at normal incidence, hold well below the gap and above the vibrations, and the polarisability is by Clausius and Mossotti's relation. A single permittivity is a mean over directions, and the single index and the reflectance follow from the mean electronic permittivity. The principal indices are listed lowest first, and the birefringence is their spread.", "Tensors have x along a and y in the plane of a and b, and a Born tensor is that of the atom at its site's listed position, with a row for each direction of the field. An element's sites are numbered in the structure's order.", "The listed frequencies are harmonic, at Γ and transverse, with each degenerate set given once, and a negative one is imaginary. Stability away from Γ wasn't calculated.", "The remaining notes are on the crystal's structure and ground state.", "A real form can lie above another if it is made at high pressure or temperature. DFT can also misrank two forms, as r²SCAN puts rutile above anatase, and hcp Co above bcc.", "The gap in r²SCAN is typically 20 to 30% too narrow, by our tests."], "caution": "The crystal's structure or ground state is in some doubt; see the notes after the results.", "structure": {"cell": {"a": 11.115, "b": 5.254, "c": 6.585}, "sites": [["Ti", "4c", 0.0563, 0.25, 0.1564], ["S", "4c", 0.3449, 0.25, 0.9768], ["O", "4a", 0, 0, 0], ["O", "4c", 0.2146, 0.25, 0.0205], ["O", "4c", 0.4081, 0.25, 0.1741], ["O", "8d", 0.1257, 0.5189, 0.3641]], "relaxed_in": "r²SCAN", "starting_structure": "a measured one from the Crystallography Open Database"}, "values": {"static_permittivity": null, "electronic_permittivity": 3.7, "ionic_permittivity": null, "refractive_index": 1.92, "principal_refractive_indices": [1.866, 1.867, 2.03], "birefringence": 0.164, "reflectance_below_the_gap": 0.1, "electronic_polarisability_Å3_per_formula_unit": 10.9, "static_permittivity_tensor": null, "electronic_permittivity_tensor": [[3.49, 0, 0], [0, 4.12, 0], [0, 0, 3.48]], "born_charges_e": [{"site": "Ti", "mean": 6.56, "tensor": [[5.56, 0, 0.12], [0, 8.26, 0], [0.09, 0, 5.86]]}, {"site": "S", "mean": 5.04, "tensor": [[5.58, 0, 0.15], [0, 4.37, 0], [-0.15, 0, 5.17]]}, {"site": "O1", "mean": -3.13, "tensor": [[-1.5, -1.18, -0.92], [-2.05, -5.43, -3.38], [-0.91, -1.91, -2.47]]}, {"site": "O2", "mean": -2.29, "tensor": [[-4.57, 0, 1.16], [0, -0.98, 0], [0.78, 0, -1.32]]}, {"site": "O3", "mean": -2.15, "tensor": [[-2.41, 0, -1.5], [0, -0.94, 0], [-1.75, 0, -3.11]]}, {"site": "O4", "mean": -2.01, "tensor": [[-1.33, -0.7, -0.5], [-0.56, -2.63, -1.2], [-0.5, -1.4, -2.07]]}], "infrared_active_frequencies_cm-1": [-80, 100, 128, 139, 175, 179, 186, 210, 235, 242, 260, 271, 279, 306, 346, 367, 399, 401, 437, 443, 475, 600, 607, 615, 625, 639, 862, 866, 1058, 1073, 1098, 1108, 1144, 1196, 1228], "permittivity_that_each_adds": null, "other_optical_frequencies_cm-1": [-87, 26, 32, 65, 69, 72, 89, 113, 135, 147, 160, 173, 174, 195, 196, 197, 261, 275, 281, 346, 407, 420, 428, 430, 434, 437, 444, 454, 474, 475, 602, 603, 605, 607, 616, 626, 632, 1058, 1087, 1101, 1112, 1114, 1149, 1153, 1158, 1266], "highest_polar_longitudinal_frequency_cm-1": 1283}, "ground_state": {"method": "r²SCAN", "program": "dft", "energy_above_hull_meV_per_atom": 6, "magnetic_order": "none"}, "notes_on_the_results": {"notes": ["The static permittivity is too unsure to count as a result. A vibration at Γ is imaginary, at 87i cm⁻¹, so in r²SCAN the crystal would distort, unless zero-point motion or heat holds it. The ions' response holds only at a minimum. Moving the atoms along the vibration at 87i cm⁻¹ would lower the space group to P2_12_12_1. From the electrons and the real vibrations alone, the static permittivity would be 13.2 along a, 69.8 along b and 12.6 along c, with a mean of 31.8.", "The lowest optical vibration's kinetic energy is 94% O, and the highest one's 62% O and 38% S.", "By site, the lowest vibration's kinetic energy is 62% O4 and 27% O1.", "The structure's symmetry forbids piezoelectricity.", "The remaining notes are on the crystal's structure and ground state.", "Its volume ends 6% larger than in the measured structure from which it began, which is beyond the usual error.", "The crystal lies 6 meV per atom above another structure of this formula, one from the Materials Project in space group C2/c."]}, "run_times": {"this_property": ["r²SCAN DFPT Γ-point phonons, permittivity and Born charges with their ground state (28 atoms, 48 k-points, further k-points of its own for the field's response): 1.9 min on 16 vCPUs (AMD EPYC)."]}}